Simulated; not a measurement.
{"formula": "Zr2Zn3Ga3", "space_group": "Pmmm", "property": "optical response and colour of a metal", "method": {"name": "r²SCAN", "program": "dft", "known_error": "In our tests on 21 metals, its reflectance near 633 nm missed the measured one by 4 percentage points in the median, but by 19 to 28 in copper, TiN and AuAl₂, and in an earlier test by 38 in VN."}, "notes": ["The spectrum is that of independent particles, without local fields or spin–orbit coupling. The free electrons' damping isn't calculated, but taken as 0.1 eV. The transitions between bands are smeared by 0.1 eV, and their lifetimes, which would smooth peaks and dips, are left out.", "A reflectance is a flat surface's at normal incidence, and the colour is that of its mirror reflection in daylight. They and ε are means over polarisations. The film is free-standing and has that mean ε, and the sunlight is AM1.5G. The sphere is far smaller than the wavelength, and a value for a range is a mean over photon energy.", "The lowest plasmon is taken as the first energy at which ε₁ rises through zero with an ε₂ under 2, or under 5 if that zero is sharp. The strongest peak of energy loss can lie far higher. Over 8 eV ε₁ often grazes zero, so the plasmon can be many eV wide, and another zero could have counted. Its energy hasn't been tested against measurement."], "values": {"unscreened_plasma_energy_of_free_electrons_eV": 5.38, "least_unscreened_plasma_energy_over_polarisations_eV": 5.25, "polarisation_of_plasmon_and_onset": "none, as they are those of the mean ε", "lowest_plasmon_eV": 15.04, "interband_onset_eV": null, "reflectance_percent": {"450 nm": 56, "550 nm": 53, "633 nm": 48, "650 nm": 47}, "permittivity_at_633_nm": {"ε1": 14, "ε2": 18}, "interband_ε2": {"0.5 eV": 8.1, "0.75 eV": 8.8, "1 eV": 9.7, "1.25 eV": 12, "1.5 eV": 15, "2 eV": 19, "3 eV": 23, "5 eV": 12}, "colour_CIELAB": {"L*": 77, "a*": -3, "b*": -4, "C*": 4}, "sunlight_absorbed_by_an_opaque_piece_percent": 47, "daylight_through_a_10_nm_film_percent": 18, "width_of_hyperbolic_range_eV": 0.0, "absorption_of_a_small_sphere_in_water_um2_per_um3": {"400 to 700 nm": 9.2, "700 to 1350 nm": 6.9}, "mean_interband_ε2_from_800_to_2500_nm": 11}, "structure": {"cell": {"a": 4.031, "b": 4.079, "c": 7.995}, "sites": [["Zr", "2q", 0, 0, 0.2536], ["Zn", "1e", 0, 0.5, 0], ["Zn", "2t", 0.5, 0.5, 0.2412], ["Ga", "1b", 0.5, 0, 0], ["Ga", "1d", 0.5, 0, 0.5], ["Ga", "1g", 0, 0.5, 0.5]], "relaxed_in": "r²SCAN", "starting_structure": "a calculated one from the Alexandria database"}, "ground_state": {"method": "r²SCAN", "program": "dft", "energy_above_hull_meV_per_atom": 0, "magnetic_order": "none"}, "notes_on_the_results": {"notes": ["The free electrons' plasma energy is 5.38 eV (5.5 along a, 5.4 along b and 5.2 along c). The mean ε₁ first rises through zero at 1.11 eV, but with an ε₂ of 13 that is too damped to count as a plasmon. The lowest zero that is sharp, or has little loss, is the plasmon at 15.04 eV.", "Up to 8 eV, the mean ε₂ of the transitions between bands has a local peak of 26 at 2.5 eV. It is already over 1 at 0.3 eV, the lowest energy that is looked at, so no onset is given. A clear window, in which it stays under 1 just above the plasmon, is looked for only where the plasmon lies under 5 eV.", "At 633 nm, depending on the polarisation, it reflects 48% along a, 46% along b and 49% along c, a contrast of 3 points.", "Between 0.5 and 5 eV, a small sphere of it in water absorbs with its most prominent peak at 1.05 eV, where its cross-section for each volume is 9.3 μm² per μm³ and ε is −2.0 + 10i for the polarisation that absorbs most. By 5 eV that cross-section has risen further, to 42. The sphere's plasmon needs ε₁ near −3.5 and a small ε₂.", "From 3.92 eV to 4.86 eV, ε₁ is negative for one polarisation and positive for another, and that is the widest of several such stretches. But to count as hyperbolic it has to be larger in size than ε₂ in both, and no such range is 0.05 eV wide. Within that stretch it comes nearest at 4.24 eV, where ε is 0.18 + 11i along a, −1.5 + 11i along b and 0.89 + 12i along c."]}, "run_times": {"this_property": ["r²SCAN single point with independent-particle optics (8 atoms, 448 k-points, 224-point k-mesh for the optics, 102 bands, k·p interpolation between the k-points): 86 s on 4 vCPUs (AMD EPYC)."]}}